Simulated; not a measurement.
{"material": "amorphous Ti₀.₇Mg₀.₃O₁.₇ on 4H-SiC", "family": "amorphous insulators on GaN and silicon carbide", "design": {"channel": "4H-SiC", "host": "Ti", "guest": "Mg", "share": 0.3, "nitrogen": 0}, "what": "one periodic stack of amorphous Ti₀.₇Mg₀.₃O₁.₇ and 4H-SiC(0001), with two interfaces", "formula": "Mg11Ti26C120H24O75Si120", "method": "Quenched from the melt with the learned potential PET-MAD, and partly relaxed in r²SCAN with the channel's inner planes held. The barriers use this stack's line-up, HSE06 edges for the channel, and dielectric-dependent PBE0 edges for the vibrating glass. The channel is two mirrored halves, whose backs are capped with hydrogen and face each other across a gap.", "check_against_measurements": {"summary": "Barriers for holes were compared with 18 photoemission values from three groups, mostly of simple oxides on GaN. A change of insulator within one group's values was 0.63 eV off, against 1.03 eV for predicting no change, but among the metal oxides alone it was hardly better than predicting no change. Barriers for electrons failed the same check (1.6 eV off, no better than no change), and oxynitrides, the interface's own dipole and the other properties are unchecked.", "properties": {"barrier for holes": {"bar": "missed, with an error in a change of 0.63 eV, where 0.5 was allowed and predicting no change gives 1.03", "least_change_taken_as_resolved": "0.65 eV"}}, "failed": {"barrier for electrons": "an error in a change of 1.63 eV, against a bar of 0.50 and 1.60 for predicting no change"}}, "known_limit": "Against 12 measured cases on GaN and SiC, ten of this method's conduction edges were within about 0.8 eV, as often high as low. MgO's was about 3 eV too low, and that of an oxide of Al and Ti 1.5 eV too high. So a change in the barrier for electrons between insulators was no better than predicting none.", "caveats": ["By our own rule, a cell is partly crystallised if its cations' strongest Bragg peak is over half a perfect crystal's. Glassy ones have 0.15 to 0.4 of it, and some lie between.", "The hybrid's gaps of these glasses can miss those of real films by about 2 eV either way. Silica's is 9.9 eV against a measured 8.9 (Afanas'ev and Stesmans, 2000), and MgO's barriers on GaN are 2.3 eV for holes and 0.1 for electrons, against a measured 1.2 and 2.8 (Supardan and colleagues, 2019)."], "quench_ps": 14.4, "partly_crystallised": false, "strongest_bragg_peak_of_the_cations": 0.486, "barriers_ev": {"electrons": -0.003, "holes": 1.87}, "r2scan_gap_at_one_k_point_ev": 1.523, "largest_force_left_ev_angstrom": 0.032, "structure_from_learned_potential": {"lattice_angstrom": [[9.228, 5.328, 0.0], [-9.228, 5.328, 0.0], [0.0, 0.0, 44.885]], "sites_fractional": [["Si", 0.9971, 0.498, 0.6106], ["Si", 0.1673, 0.8322, 0.6103], ["Si", 0.9961, 0.9972, 0.6098], ["Si", 0.1652, 0.3319, 0.6093], ["Si", 0.3312, 0.6656, 0.6103], ["Si", 0.3299, 0.1638, 0.6099], ["Si", 0.4954, 0.4948, 0.6117], ["Si", 0.6617, 0.8314, 0.6111], ["Si", 0.4992, 0.9968, 0.6116], ["Si", 0.6623, 0.3326, 0.6109], ["Si", 0.8319, 0.6655, 0.6122], ["Si", 0.8336, 0.1696, 0.6105], ["C", 0.164, 0.6645, 0.5966], ["C", 0.3331, 0.9989, 0.5965], ["C", 0.1631, 0.164, 0.5962], ["C", 0.332, 0.4989, 0.5967], ["C", 0.4973, 0.831, 0.5962], ["C", 0.4963, 0.3308, 0.5963], ["C", 0.6638, 0.664, 0.598], ["C", 0.8305, 0.9992, 0.597], ["C", 0.6652, 0.1664, 0.5973], ["C", 0.8309, 0.4988, 0.5971], ["C", 0.9988, 0.8321, 0.5969], ["C", 0.9998, 0.334, 0.5961], ["Si", 0.1662, 0.6663, 0.5545], ["Si", 0.3335, 0.9998, 0.5546], ["Si", 0.166, 0.166, 0.5542], ["Si", 0.3335, 0.5001, 0.5545], ["Si", 0.4995, 0.8329, 0.5545], ["Si", 0.4995, 0.3331, 0.5545], ["Si", 0.666, 0.666, 0.5552], ["Si", 0.8326, 0.9998, 0.5546], ["Si", 0.6662, 0.1666, 0.5549], ["Si", 0.8328, 0.4999, 0.5548], ["Si", 0.9997, 0.833, 0.5547], ["Si", 0.9999, 0.3336, 0.5542], ["C", 0.1667, 0.5, 0.5405], ["C", 0.3333, 0.8333, 0.5405], ["C", 0.1667, 1.0, 0.5405], ["C", 0.3333, 0.3333, 0.5405], ["C", 0.5, 0.6667, 0.5405], ["C", 0.5, 0.1667, 0.5405], ["C", 0.6667, 0.5, 0.5405], ["C", 0.8333, 0.8333, 0.5405], ["C", 0.6667, 1.0, 0.5405], ["C", 0.8333, 0.3333, 0.5405], ["C", 0.0, 0.6667, 0.5405], ["C", 0.0, 0.1667, 0.5405], ["Si", 0.1667, 0.5, 0.4983], ["Si", 0.3333, 0.8333, 0.4983], ["Si", 0.1667, 1.0, 0.4983], ["Si", 0.3333, 0.3333, 0.4983], ["Si", 0.5, 0.6667, 0.4983], ["Si", 0.5, 0.1667, 0.4983], ["Si", 0.6667, 0.5, 0.4983], ["Si", 0.8333, 0.8333, 0.4983], ["Si", 0.6667, 1.0, 0.4983], ["Si", 0.8333, 0.3333, 0.4983], ["Si", 0.0, 0.6667, 0.4983], ["Si", 0.0, 0.1667, 0.4983], ["C", 0.1667, 0.6667, 0.4843], ["C", 0.3333, 0.0, 0.4843], ["C", 0.1667, 0.1667, 0.4843], ["C", 0.3333, 0.5, 0.4843], ["C", 0.5, 0.8333, 0.4843], ["C", 0.5, 0.3333, 0.4843], ["C", 0.6667, 0.6667, 0.4843], ["C", 0.8333, 0.0, 0.4843], ["C", 0.6667, 0.1667, 0.4843], ["C", 0.8333, 0.5, 0.4843], ["C", 0.0, 0.8333, 0.4843], ["C", 0.0, 0.3333, 0.4843], ["Si", 0.1667, 0.6667, 0.4422], ["Si", 0.3333, 0.0, 0.4422], ["Si", 0.1667, 0.1667, 0.4422], ["Si", 0.3333, 0.5, 0.4422], ["Si", 0.5, 0.8333, 0.4422], ["Si", 0.5, 0.3333, 0.4422], ["Si", 0.6667, 0.6667, 0.4422], ["Si", 0.8333, 0.0, 0.4422], ["Si", 0.6667, 0.1667, 0.4422], ["Si", 0.8333, 0.5, 0.4422], ["Si", 0.0, 0.8333, 0.4422], ["Si", 0.0, 0.3333, 0.4422], ["C", 1.0, 0.5, 0.4283], ["C", 0.1667, 0.8333, 0.4283], ["C", 0.0, 0.0, 0.4283], ["C", 0.1667, 0.3333, 0.4283], ["C", 0.3333, 0.6667, 0.4283], ["C", 0.3333, 0.1667, 0.4283], ["C", 0.5, 0.5, 0.4283], ["C", 0.6667, 0.8333, 0.4283], ["C", 0.5, 1.0, 0.4283], ["C", 0.6667, 0.3333, 0.4283], ["C", 0.8333, 0.6667, 0.4283], ["C", 0.8333, 0.1667, 0.4283], ["Si", 1.0, 0.5, 0.3862], ["Si", 0.1667, 0.8333, 0.3862], ["Si", 0.0, 0.0, 0.3862], ["Si", 0.1667, 0.3333, 0.3862], ["Si", 0.3333, 0.6667, 0.3862], ["Si", 0.3333, 0.1667, 0.3862], ["Si", 0.5, 0.5, 0.3862], ["Si", 0.6667, 0.8333, 0.3862], ["Si", 0.5, 1.0, 0.3862], ["Si", 0.6667, 0.3333, 0.3862], ["Si", 0.8333, 0.6667, 0.3862], ["Si", 0.8333, 0.1667, 0.3862], ["C", 0.1667, 0.6667, 0.3721], ["C", 0.3333, 0.0, 0.3721], ["C", 0.1667, 0.1667, 0.3721], ["C", 0.3333, 0.5, 0.3721], ["C", 0.5, 0.8333, 0.3721], ["C", 0.5, 0.3333, 0.3721], ["C", 0.6667, 0.6667, 0.3721], ["C", 0.8333, 0.0, 0.3721], ["C", 0.6667, 0.1667, 0.3721], ["C", 0.8333, 0.5, 0.3721], ["C", 0.0, 0.8333, 0.3721], ["C", 0.0, 0.3333, 0.3721], ["H", 0.1667, 0.6667, 0.3483], ["H", 0.3333, 0.0, 0.3483], ["H", 0.1667, 0.1667, 0.3483], ["H", 0.3333, 0.5, 0.3483], ["H", 0.5, 0.8333, 0.3483], ["H", 0.5, 0.3333, 0.3483], ["H", 0.6667, 0.6667, 0.3483], ["H", 0.8333, 0.0, 0.3483], ["H", 0.6667, 0.1667, 0.3483], ["H", 0.8333, 0.5, 0.3483], ["H", 0.0, 0.8333, 0.3483], ["H", 0.0, 0.3333, 0.3483], ["Si", 0.9979, 0.5013, 0.0007], ["Si", 0.1726, 0.8428, 0.9995], ["Si", 0.0013, 0.0037, 0.0007], ["Si", 0.1674, 0.339, 0.9996], ["Si", 0.3353, 0.6692, 0.9989], ["Si", 0.3366, 0.1734, 0.0009], ["Si", 0.5001, 0.5044, 0.0005], ["Si", 0.6696, 0.8394, 0.9995], ["Si", 0.4998, 0.004, 0.9991], ["Si", 0.6678, 0.3416, 0.0003], ["Si", 0.8373, 0.6717, 0.0013], ["Si", 0.8357, 0.168, 0.9989], ["C", 0.168, 0.6707, 0.0126], ["C", 0.3371, 0.0066, 0.0146], ["C", 0.1682, 0.1715, 0.0138], ["C", 0.3334, 0.5036, 0.0142], ["C", 0.501, 0.8371, 0.0133], ["C", 0.5012, 0.3383, 0.0149], ["C", 0.6685, 0.6714, 0.0135], ["C", 0.8349, 0.0033, 0.0145], ["C", 0.6686, 0.1711, 0.0124], ["C", 0.8345, 0.504, 0.0152], ["C", 0.0037, 0.8384, 0.0145], ["C", 0.0, 0.3355, 0.014], ["Si", 0.1671, 0.6674, 0.0555], ["Si", 0.3341, 0.0011, 0.0562], ["Si", 0.1669, 0.1676, 0.056], ["Si", 0.3331, 0.5006, 0.056], ["Si", 0.5, 0.8339, 0.0556], ["Si", 0.5002, 0.3341, 0.0564], ["Si", 0.6669, 0.6676, 0.0559], ["Si", 0.8335, 0.0005, 0.0561], ["Si", 0.667, 0.1673, 0.0554], ["Si", 0.8334, 0.5004, 0.0566], ["Si", 0.0008, 0.8342, 0.0562], ["Si", 0.9999, 0.3334, 0.056], ["C", 0.1667, 0.5, 0.07], ["C", 0.3333, 0.8333, 0.07], ["C", 0.1667, 1.0, 0.07], ["C", 0.3333, 0.3333, 0.07], ["C", 0.5, 0.6667, 0.07], ["C", 0.5, 0.1667, 0.07], ["C", 0.6667, 0.5, 0.07], ["C", 0.8333, 0.8333, 0.07], ["C", 0.6667, 1.0, 0.07], ["C", 0.8333, 0.3333, 0.07], ["C", 0.0, 0.6667, 0.07], ["C", 0.0, 0.1667, 0.07], ["Si", 0.1667, 0.5, 0.1122], ["Si", 0.3333, 0.8333, 0.1122], ["Si", 0.1667, 1.0, 0.1122], ["Si", 0.3333, 0.3333, 0.1122], ["Si", 0.5, 0.6667, 0.1122], ["Si", 0.5, 0.1667, 0.1122], ["Si", 0.6667, 0.5, 0.1122], ["Si", 0.8333, 0.8333, 0.1122], ["Si", 0.6667, 1.0, 0.1122], ["Si", 0.8333, 0.3333, 0.1122], ["Si", 0.0, 0.6667, 0.1122], ["Si", 0.0, 0.1667, 0.1122], ["C", 0.1667, 0.6667, 0.1262], ["C", 0.3333, 0.0, 0.1262], ["C", 0.1667, 0.1667, 0.1262], ["C", 0.3333, 0.5, 0.1262], ["C", 0.5, 0.8333, 0.1262], ["C", 0.5, 0.3333, 0.1262], ["C", 0.6667, 0.6667, 0.1262], ["C", 0.8333, 0.0, 0.1262], ["C", 0.6667, 0.1667, 0.1262], ["C", 0.8333, 0.5, 0.1262], ["C", 0.0, 0.8333, 0.1262], ["C", 0.0, 0.3333, 0.1262], ["Si", 0.1667, 0.6667, 0.1683], ["Si", 0.3333, 0.0, 0.1683], ["Si", 0.1667, 0.1667, 0.1683], ["Si", 0.3333, 0.5, 0.1683], ["Si", 0.5, 0.8333, 0.1683], ["Si", 0.5, 0.3333, 0.1683], ["Si", 0.6667, 0.6667, 0.1683], ["Si", 0.8333, 0.0, 0.1683], ["Si", 0.6667, 0.1667, 0.1683], ["Si", 0.8333, 0.5, 0.1683], ["Si", 0.0, 0.8333, 0.1683], ["Si", 0.0, 0.3333, 0.1683], ["C", 1.0, 0.5, 0.1822], ["C", 0.1667, 0.8333, 0.1822], ["C", 0.0, 0.0, 0.1822], ["C", 0.1667, 0.3333, 0.1822], ["C", 0.3333, 0.6667, 0.1822], ["C", 0.3333, 0.1667, 0.1822], ["C", 0.5, 0.5, 0.1822], ["C", 0.6667, 0.8333, 0.1822], ["C", 0.5, 1.0, 0.1822], ["C", 0.6667, 0.3333, 0.1822], ["C", 0.8333, 0.6667, 0.1822], ["C", 0.8333, 0.1667, 0.1822], ["Si", 1.0, 0.5, 0.2244], ["Si", 0.1667, 0.8333, 0.2244], ["Si", 0.0, 0.0, 0.2244], ["Si", 0.1667, 0.3333, 0.2244], ["Si", 0.3333, 0.6667, 0.2244], ["Si", 0.3333, 0.1667, 0.2244], ["Si", 0.5, 0.5, 0.2244], ["Si", 0.6667, 0.8333, 0.2244], ["Si", 0.5, 1.0, 0.2244], ["Si", 0.6667, 0.3333, 0.2244], ["Si", 0.8333, 0.6667, 0.2244], ["Si", 0.8333, 0.1667, 0.2244], ["C", 0.1667, 0.6667, 0.2384], ["C", 0.3333, 0.0, 0.2384], ["C", 0.1667, 0.1667, 0.2384], ["C", 0.3333, 0.5, 0.2384], ["C", 0.5, 0.8333, 0.2384], ["C", 0.5, 0.3333, 0.2384], ["C", 0.6667, 0.6667, 0.2384], ["C", 0.8333, 0.0, 0.2384], ["C", 0.6667, 0.1667, 0.2384], ["C", 0.8333, 0.5, 0.2384], ["C", 0.0, 0.8333, 0.2384], ["C", 0.0, 0.3333, 0.2384], ["H", 0.1667, 0.6667, 0.2623], ["H", 0.3333, 0.0, 0.2623], ["H", 0.1667, 0.1667, 0.2623], ["H", 0.3333, 0.5, 0.2623], ["H", 0.5, 0.8333, 0.2623], ["H", 0.5, 0.3333, 0.2623], ["H", 0.6667, 0.6667, 0.2623], ["H", 0.8333, 0.0, 0.2623], ["H", 0.6667, 0.1667, 0.2623], ["H", 0.8333, 0.5, 0.2623], ["H", 0.0, 0.8333, 0.2623], ["H", 0.0, 0.3333, 0.2623], ["O", 0.6667, 0.3664, 0.7658], ["Ti", 0.8478, 0.5218, 0.9403], ["O", 0.495, 0.2087, 0.9167], ["O", 0.6231, 0.0894, 0.7474], ["O", 0.0011, 0.1507, 0.9154], ["Ti", 0.0248, 0.5164, 0.8842], ["O", 0.1456, 0.4914, 0.6918], ["O", 0.1859, 0.8706, 0.9638], ["O", 0.659, 0.8428, 0.6474], ["Ti", 0.0539, 0.4765, 0.7754], ["O", 0.4789, 0.6003, 0.8204], ["O", 0.4669, 0.6595, 0.6957], ["Ti", 0.1445, 0.1652, 0.6715], ["O", 0.6469, 0.4469, 0.6998], ["Mg", 0.0164, 0.8454, 0.9404], ["O", 0.4569, 0.4521, 0.7666], ["O", 0.87, 0.0441, 0.8591], ["Mg", 0.8576, 0.7073, 0.885], ["Mg", 0.9878, 0.3257, 0.9372], ["O", 0.8408, 0.0101, 0.7552], ["O", 0.9107, 0.395, 0.8062], ["O", 0.6949, 0.7204, 0.865], ["Ti", 0.8081, 0.4831, 0.7904], ["O", 0.0372, 0.8808, 0.8681], ["Mg", 0.8126, 0.0095, 0.6698], ["O", 0.8308, 0.5159, 0.8665], ["O", 0.9942, 0.3694, 0.86], ["Ti", 0.69, 0.3647, 0.8856], ["O", 0.3276, 0.6613, 0.647], ["O", 0.8336, 0.337, 0.6977], ["O", 0.3511, 0.8975, 0.91], ["O", 0.4533, 0.6708, 0.9098], ["Ti", 0.4322, 0.6006, 0.7805], ["O", 0.8743, 0.8765, 0.9117], ["Ti", 0.6533, 0.9486, 0.7427], ["O", 0.1611, 0.0172, 0.6946], ["O", 0.2446, 0.5624, 0.782], ["Ti", 0.9055, 0.2259, 0.8305], ["O", 0.6764, 0.4961, 0.9155], ["O", 0.5518, 0.9033, 0.8527], ["O", 0.1718, 0.8308, 0.647], ["Ti", 0.8304, 0.9923, 0.9357], ["O", 0.655, 0.3455, 0.6472], ["Mg", 0.8271, 0.5097, 0.6752], ["O", 0.3443, 0.019, 0.8535], ["Ti", 0.562, 0.0809, 0.8373], ["O", 0.6796, 0.9662, 0.9107], ["Ti", 0.0046, 0.1719, 0.7626], ["Ti", 0.6829, 0.8912, 0.8733], ["Ti", 0.9705, 0.3333, 0.678], ["O", 0.8458, 0.1584, 0.9625], ["O", 0.492, 0.5003, 0.9643], ["O", 0.3461, 0.3652, 0.919], ["Ti", 0.4685, 0.2957, 0.7817], ["O", 0.5164, 0.2052, 0.8161], ["O", 0.0004, 0.0038, 0.9639], ["Mg", 0.4928, 0.8426, 0.9355], ["O", 0.6791, 0.8577, 0.9632], ["O", 0.3299, 0.8214, 0.6929], ["Ti", 0.323, 0.5299, 0.9298], ["O", 0.4851, 0.9979, 0.9626], ["O", 0.6558, 0.1967, 0.8675], ["O", 0.1633, 0.3426, 0.9631], ["O", 0.9975, 0.1703, 0.6909], ["O", 0.6681, 0.3694, 0.9645], ["Ti", 0.5991, 0.5634, 0.8403], ["Ti", 0.2107, 0.8824, 0.8792], ["O", 0.0028, 0.3328, 0.749], ["O", 0.1934, 0.1751, 0.865], ["O", 0.1651, 0.3235, 0.6463], ["O", 0.5253, 0.3829, 0.8614], ["O", 0.8555, 0.6752, 0.965], ["O", 0.0228, 0.2168, 0.8033], ["O", 0.8447, 0.6719, 0.6482], ["Mg", 0.1762, 0.1842, 0.9396], ["O", 0.3268, 0.2709, 0.8112], ["Mg", 0.0107, 0.8305, 0.6702], ["O", 0.9936, 0.9958, 0.6477], ["Mg", 0.3479, 0.0007, 0.6712], ["O", 0.0162, 0.6734, 0.693], ["O", 0.4938, 0.9846, 0.6474], ["Ti", 0.4994, 0.8121, 0.6777], ["O", 0.8463, 0.38, 0.9122], ["Ti", 0.1654, 0.6673, 0.6777], ["O", 0.3889, 0.1522, 0.7557], ["O", 0.9677, 0.5856, 0.7675], ["Mg", 0.6487, 0.2614, 0.7255], ["Ti", 0.5132, 0.3423, 0.6748], ["O", 0.3193, 0.1582, 0.6465], ["O", 0.3453, 0.6679, 0.9625], ["Ti", 0.3567, 0.0304, 0.935], ["Ti", 0.3643, 0.2127, 0.8446], ["O", 0.478, 0.4735, 0.6481], ["O", 0.5357, 0.7749, 0.7637], ["O", 0.3104, 0.3032, 0.6945], ["O", 0.1427, 0.491, 0.9124], ["O", 0.1856, 0.0104, 0.915], ["O", 0.152, 0.697, 0.8684], ["O", 0.1545, 0.1628, 0.7465], ["O", 0.7202, 0.5636, 0.8123], ["O", 0.8486, 0.1825, 0.6468], ["Ti", 0.5038, 0.3691, 0.9362], ["Ti", 0.2881, 0.1552, 0.7229], ["O", 0.459, 0.172, 0.6987], ["O", 0.975, 0.6664, 0.9154], ["O", 0.6614, 0.9448, 0.7006], ["O", 0.9944, 0.4921, 0.6476], ["Ti", 0.0264, 0.0459, 0.8813], ["Mg", 0.3262, 0.4929, 0.6736], ["O", 0.7233, 0.1172, 0.8165], ["O", 0.3435, 0.1847, 0.964], ["O", 0.9742, 0.4834, 0.9643]]}, "structure_after_r2scan": {"lattice_angstrom": [[9.228, 5.328, 0.0], [-9.228, 5.328, 0.0], [0.0, 0.0, 44.885]], "sites_fractional": [["Si", 0.9973, 0.4964, 0.6104], ["Si", 0.1674, 0.8307, 0.6101], ["Si", 0.9967, 0.9957, 0.6096], ["Si", 0.1655, 0.3305, 0.6091], ["Si", 0.3315, 0.6642, 0.6101], ["Si", 0.3304, 0.1624, 0.6097], ["Si", 0.4961, 0.4937, 0.6114], ["Si", 0.6619, 0.8301, 0.6107], ["Si", 0.4995, 0.9955, 0.6113], ["Si", 0.6627, 0.3314, 0.6105], ["Si", 0.8324, 0.6644, 0.6119], ["Si", 0.8337, 0.1682, 0.6103], ["C", 0.1642, 0.6633, 0.5966], ["C", 0.3332, 0.9975, 0.5965], ["C", 0.1636, 0.1629, 0.5962], ["C", 0.3322, 0.4977, 0.5966], ["C", 0.4975, 0.8299, 0.5961], ["C", 0.4968, 0.3298, 0.5962], ["C", 0.6643, 0.6631, 0.598], ["C", 0.8309, 0.998, 0.597], ["C", 0.6654, 0.1652, 0.5973], ["C", 0.8313, 0.4977, 0.597], ["C", 0.9992, 0.8309, 0.5968], ["C", 0.0001, 0.3326, 0.5961], ["Si", 0.1661, 0.666, 0.5545], ["Si", 0.3336, 0.9996, 0.5545], ["Si", 0.166, 0.1658, 0.5542], ["Si", 0.3335, 0.4998, 0.5545], ["Si", 0.4995, 0.8327, 0.5545], ["Si", 0.4995, 0.3328, 0.5544], ["Si", 0.666, 0.6657, 0.5552], ["Si", 0.8327, 0.9996, 0.5546], ["Si", 0.6662, 0.1663, 0.5549], ["Si", 0.8329, 0.4997, 0.5548], ["Si", 0.9998, 0.8328, 0.5546], ["Si", 1.0, 0.3334, 0.5542], ["C", 0.1667, 0.5, 0.5405], ["C", 0.3333, 0.8333, 0.5405], ["C", 0.1667, 1.0, 0.5405], ["C", 0.3333, 0.3333, 0.5405], ["C", 0.5, 0.6667, 0.5405], ["C", 0.5, 0.1667, 0.5405], ["C", 0.6667, 0.5, 0.5405], ["C", 0.8333, 0.8333, 0.5405], ["C", 0.6667, 1.0, 0.5405], ["C", 0.8333, 0.3333, 0.5405], ["C", 0.0, 0.6667, 0.5405], ["C", 0.0, 0.1667, 0.5405], ["Si", 0.1667, 0.5, 0.4983], ["Si", 0.3333, 0.8333, 0.4983], ["Si", 0.1667, 1.0, 0.4983], ["Si", 0.3333, 0.3333, 0.4983], ["Si", 0.5, 0.6667, 0.4983], ["Si", 0.5, 0.1667, 0.4983], ["Si", 0.6667, 0.5, 0.4983], ["Si", 0.8333, 0.8333, 0.4983], ["Si", 0.6667, 1.0, 0.4983], ["Si", 0.8333, 0.3333, 0.4983], ["Si", 0.0, 0.6667, 0.4983], ["Si", 0.0, 0.1667, 0.4983], ["C", 0.1667, 0.6667, 0.4843], ["C", 0.3333, 0.0, 0.4843], ["C", 0.1667, 0.1667, 0.4843], ["C", 0.3333, 0.5, 0.4843], ["C", 0.5, 0.8333, 0.4843], ["C", 0.5, 0.3333, 0.4843], ["C", 0.6667, 0.6667, 0.4843], ["C", 0.8333, 0.0, 0.4843], ["C", 0.6667, 0.1667, 0.4843], ["C", 0.8333, 0.5, 0.4843], ["C", 0.0, 0.8333, 0.4843], ["C", 0.0, 0.3333, 0.4843], ["Si", 0.1667, 0.6667, 0.4422], ["Si", 0.3333, 0.0, 0.4422], ["Si", 0.1667, 0.1667, 0.4422], ["Si", 0.3333, 0.5, 0.4422], ["Si", 0.5, 0.8333, 0.4422], ["Si", 0.5, 0.3333, 0.4422], ["Si", 0.6667, 0.6667, 0.4422], ["Si", 0.8333, 0.0, 0.4422], ["Si", 0.6667, 0.1667, 0.4422], ["Si", 0.8333, 0.5, 0.4422], ["Si", 0.0, 0.8333, 0.4422], ["Si", 0.0, 0.3333, 0.4422], ["C", 1.0, 0.5, 0.4283], ["C", 0.1667, 0.8333, 0.4283], ["C", 0.0, 0.0, 0.4283], ["C", 0.1667, 0.3333, 0.4283], ["C", 0.3333, 0.6667, 0.4283], ["C", 0.3333, 0.1667, 0.4283], ["C", 0.5, 0.5, 0.4283], ["C", 0.6667, 0.8333, 0.4283], ["C", 0.5, 1.0, 0.4283], ["C", 0.6667, 0.3333, 0.4283], ["C", 0.8333, 0.6667, 0.4283], ["C", 0.8333, 0.1667, 0.4283], ["Si", 1.0, 0.5, 0.3862], ["Si", 0.1667, 0.8333, 0.3862], ["Si", 0.0, 0.0, 0.3862], ["Si", 0.1667, 0.3333, 0.3862], ["Si", 0.3333, 0.6667, 0.3862], ["Si", 0.3333, 0.1667, 0.3862], ["Si", 0.5, 0.5, 0.3862], ["Si", 0.6667, 0.8333, 0.3862], ["Si", 0.5, 1.0, 0.3862], ["Si", 0.6667, 0.3333, 0.3862], ["Si", 0.8333, 0.6667, 0.3862], ["Si", 0.8333, 0.1667, 0.3862], ["C", 0.1667, 0.6667, 0.3721], ["C", 0.3333, 0.0, 0.3721], ["C", 0.1667, 0.1667, 0.3721], ["C", 0.3333, 0.5, 0.3721], ["C", 0.5, 0.8333, 0.3721], ["C", 0.5, 0.3333, 0.3721], ["C", 0.6667, 0.6667, 0.3721], ["C", 0.8333, 0.0, 0.3721], ["C", 0.6667, 0.1667, 0.3721], ["C", 0.8333, 0.5, 0.3721], ["C", 0.0, 0.8333, 0.3721], ["C", 0.0, 0.3333, 0.3721], ["H", 0.1667, 0.6667, 0.3483], ["H", 0.3333, 0.0, 0.3483], ["H", 0.1667, 0.1667, 0.3483], ["H", 0.3333, 0.5, 0.3483], ["H", 0.5, 0.8333, 0.3483], ["H", 0.5, 0.3333, 0.3483], ["H", 0.6667, 0.6667, 0.3483], ["H", 0.8333, 0.0, 0.3483], ["H", 0.6667, 0.1667, 0.3483], ["H", 0.8333, 0.5, 0.3483], ["H", 0.0, 0.8333, 0.3483], ["H", 0.0, 0.3333, 0.3483], ["Si", 0.9977, 0.4989, 0.0008], ["Si", 0.1722, 0.8407, 0.9996], ["Si", 0.0005, 0.0009, 0.0008], ["Si", 0.1673, 0.3369, 0.9998], ["Si", 0.3352, 0.6671, 0.9991], ["Si", 0.3366, 0.1709, 0.0011], ["Si", 0.4993, 0.5022, 0.0002], ["Si", 0.6694, 0.8375, 0.9997], ["Si", 0.4994, 0.0014, 0.9993], ["Si", 0.6676, 0.3393, 0.0005], ["Si", 0.8371, 0.6692, 0.0012], ["Si", 0.8356, 0.1657, 0.999], ["C", 0.1677, 0.6688, 0.0124], ["C", 0.3368, 0.0044, 0.0145], ["C", 0.1678, 0.1692, 0.0136], ["C", 0.3335, 0.5018, 0.0142], ["C", 0.501, 0.8353, 0.0133], ["C", 0.501, 0.3367, 0.0146], ["C", 0.6682, 0.6692, 0.0131], ["C", 0.8347, 0.0013, 0.0144], ["C", 0.6684, 0.1692, 0.0121], ["C", 0.8343, 0.5021, 0.0151], ["C", 0.0031, 0.8361, 0.0144], ["C", 0.9999, 0.3336, 0.0139], ["Si", 0.1669, 0.667, 0.0554], ["Si", 0.334, 0.0007, 0.0562], ["Si", 0.1668, 0.1671, 0.056], ["Si", 0.3331, 0.5002, 0.056], ["Si", 0.5001, 0.8336, 0.0556], ["Si", 0.5001, 0.3339, 0.0563], ["Si", 0.6668, 0.6671, 0.0558], ["Si", 0.8334, 0.0002, 0.0561], ["Si", 0.667, 0.1669, 0.0554], ["Si", 0.8334, 0.5001, 0.0565], ["Si", 0.0007, 0.8338, 0.0562], ["Si", 0.9998, 0.333, 0.056], ["C", 0.1667, 0.5, 0.07], ["C", 0.3333, 0.8333, 0.07], ["C", 0.1667, 1.0, 0.07], ["C", 0.3333, 0.3333, 0.07], ["C", 0.5, 0.6667, 0.07], ["C", 0.5, 0.1667, 0.07], ["C", 0.6667, 0.5, 0.07], ["C", 0.8333, 0.8333, 0.07], ["C", 0.6667, 1.0, 0.07], ["C", 0.8333, 0.3333, 0.07], ["C", 0.0, 0.6667, 0.07], ["C", 0.0, 0.1667, 0.07], ["Si", 0.1667, 0.5, 0.1122], ["Si", 0.3333, 0.8333, 0.1122], ["Si", 0.1667, 1.0, 0.1122], ["Si", 0.3333, 0.3333, 0.1122], ["Si", 0.5, 0.6667, 0.1122], ["Si", 0.5, 0.1667, 0.1122], ["Si", 0.6667, 0.5, 0.1122], ["Si", 0.8333, 0.8333, 0.1122], ["Si", 0.6667, 1.0, 0.1122], ["Si", 0.8333, 0.3333, 0.1122], ["Si", 0.0, 0.6667, 0.1122], ["Si", 0.0, 0.1667, 0.1122], ["C", 0.1667, 0.6667, 0.1262], ["C", 0.3333, 0.0, 0.1262], ["C", 0.1667, 0.1667, 0.1262], ["C", 0.3333, 0.5, 0.1262], ["C", 0.5, 0.8333, 0.1262], ["C", 0.5, 0.3333, 0.1262], ["C", 0.6667, 0.6667, 0.1262], ["C", 0.8333, 0.0, 0.1262], ["C", 0.6667, 0.1667, 0.1262], ["C", 0.8333, 0.5, 0.1262], ["C", 0.0, 0.8333, 0.1262], ["C", 0.0, 0.3333, 0.1262], ["Si", 0.1667, 0.6667, 0.1683], ["Si", 0.3333, 0.0, 0.1683], ["Si", 0.1667, 0.1667, 0.1683], ["Si", 0.3333, 0.5, 0.1683], ["Si", 0.5, 0.8333, 0.1683], ["Si", 0.5, 0.3333, 0.1683], ["Si", 0.6667, 0.6667, 0.1683], ["Si", 0.8333, 0.0, 0.1683], ["Si", 0.6667, 0.1667, 0.1683], ["Si", 0.8333, 0.5, 0.1683], ["Si", 0.0, 0.8333, 0.1683], ["Si", 0.0, 0.3333, 0.1683], ["C", 1.0, 0.5, 0.1822], ["C", 0.1667, 0.8333, 0.1822], ["C", 0.0, 0.0, 0.1822], ["C", 0.1667, 0.3333, 0.1822], ["C", 0.3333, 0.6667, 0.1822], ["C", 0.3333, 0.1667, 0.1822], ["C", 0.5, 0.5, 0.1822], ["C", 0.6667, 0.8333, 0.1822], ["C", 0.5, 1.0, 0.1822], ["C", 0.6667, 0.3333, 0.1822], ["C", 0.8333, 0.6667, 0.1822], ["C", 0.8333, 0.1667, 0.1822], ["Si", 1.0, 0.5, 0.2244], ["Si", 0.1667, 0.8333, 0.2244], ["Si", 0.0, 0.0, 0.2244], ["Si", 0.1667, 0.3333, 0.2244], ["Si", 0.3333, 0.6667, 0.2244], ["Si", 0.3333, 0.1667, 0.2244], ["Si", 0.5, 0.5, 0.2244], ["Si", 0.6667, 0.8333, 0.2244], ["Si", 0.5, 1.0, 0.2244], ["Si", 0.6667, 0.3333, 0.2244], ["Si", 0.8333, 0.6667, 0.2244], ["Si", 0.8333, 0.1667, 0.2244], ["C", 0.1667, 0.6667, 0.2384], ["C", 0.3333, 0.0, 0.2384], ["C", 0.1667, 0.1667, 0.2384], ["C", 0.3333, 0.5, 0.2384], ["C", 0.5, 0.8333, 0.2384], ["C", 0.5, 0.3333, 0.2384], ["C", 0.6667, 0.6667, 0.2384], ["C", 0.8333, 0.0, 0.2384], ["C", 0.6667, 0.1667, 0.2384], ["C", 0.8333, 0.5, 0.2384], ["C", 0.0, 0.8333, 0.2384], ["C", 0.0, 0.3333, 0.2384], ["H", 0.1667, 0.6667, 0.2623], ["H", 0.3333, 0.0, 0.2623], ["H", 0.1667, 0.1667, 0.2623], ["H", 0.3333, 0.5, 0.2623], ["H", 0.5, 0.8333, 0.2623], ["H", 0.5, 0.3333, 0.2623], ["H", 0.6667, 0.6667, 0.2623], ["H", 0.8333, 0.0, 0.2623], ["H", 0.6667, 0.1667, 0.2623], ["H", 0.8333, 0.5, 0.2623], ["H", 0.0, 0.8333, 0.2623], ["H", 0.0, 0.3333, 0.2623], ["O", 0.6695, 0.3505, 0.7647], ["Ti", 0.847, 0.5158, 0.9407], ["O", 0.4913, 0.1983, 0.9167], ["O", 0.6239, 0.0714, 0.7479], ["O", 0.0034, 0.1461, 0.9155], ["Ti", 0.0301, 0.5108, 0.8854], ["O", 0.1468, 0.488, 0.6915], ["O", 0.1856, 0.868, 0.9637], ["O", 0.6589, 0.841, 0.647], ["Ti", 0.0516, 0.4404, 0.7784], ["O", 0.4844, 0.5847, 0.819], ["O", 0.4678, 0.6575, 0.6953], ["Ti", 0.1479, 0.163, 0.671], ["O", 0.6489, 0.4504, 0.6989], ["Mg", 0.0154, 0.8398, 0.9405], ["O", 0.4584, 0.4312, 0.7652], ["O", 0.8767, 0.0384, 0.8593], ["Mg", 0.8604, 0.7017, 0.8851], ["Mg", 0.9911, 0.3225, 0.9379], ["O", 0.8416, 0.9898, 0.7548], ["O", 0.898, 0.3782, 0.8082], ["O", 0.7008, 0.7133, 0.8639], ["Ti", 0.8126, 0.4706, 0.789], ["O", 0.0393, 0.8733, 0.868], ["Mg", 0.8149, 0.0069, 0.6693], ["O", 0.8314, 0.5108, 0.8663], ["O", 0.9954, 0.3626, 0.8606], ["Ti", 0.6957, 0.3598, 0.8856], ["O", 0.3281, 0.6592, 0.6468], ["O", 0.8327, 0.3311, 0.6972], ["O", 0.3483, 0.889, 0.9102], ["O", 0.4588, 0.6637, 0.911], ["Ti", 0.4343, 0.5795, 0.7793], ["O", 0.8744, 0.8707, 0.9115], ["Ti", 0.6542, 0.9313, 0.7422], ["O", 0.1651, 0.0141, 0.6944], ["O", 0.245, 0.5354, 0.7811], ["Ti", 0.9057, 0.2177, 0.8319], ["O", 0.676, 0.4861, 0.915], ["O", 0.558, 0.8939, 0.8534], ["O", 0.1721, 0.8288, 0.6469], ["Ti", 0.8317, 0.9889, 0.9363], ["O", 0.6559, 0.3431, 0.647], ["Mg", 0.8285, 0.506, 0.6746], ["O", 0.3483, 0.0097, 0.8534], ["Ti", 0.5667, 0.0699, 0.838], ["O", 0.683, 0.9616, 0.9105], ["Ti", 0.0021, 0.155, 0.7625], ["Ti", 0.6926, 0.8856, 0.8736], ["Ti", 0.9719, 0.3293, 0.6777], ["O", 0.847, 0.1547, 0.9624], ["O", 0.4883, 0.4951, 0.9637], ["O", 0.3463, 0.3575, 0.9189], ["Ti", 0.4713, 0.276, 0.7812], ["O", 0.521, 0.1917, 0.8155], ["O", 0.9993, 0.9985, 0.9639], ["Mg", 0.4957, 0.838, 0.9358], ["O", 0.6787, 0.8549, 0.9631], ["O", 0.3317, 0.8194, 0.6926], ["Ti", 0.3296, 0.5246, 0.9314], ["O", 0.4838, 0.9931, 0.9625], ["O", 0.6639, 0.191, 0.8671], ["O", 0.1642, 0.3387, 0.9632], ["O", 0.9994, 0.1669, 0.6906], ["O", 0.668, 0.3659, 0.9643], ["Ti", 0.6096, 0.5557, 0.8391], ["Ti", 0.2123, 0.8738, 0.8791], ["O", 0.9951, 0.3107, 0.7483], ["O", 0.1998, 0.1673, 0.8647], ["O", 0.1658, 0.3218, 0.6463], ["O", 0.5301, 0.3747, 0.8597], ["O", 0.8561, 0.6706, 0.9647], ["O", 0.0281, 0.2308, 0.8018], ["O", 0.8459, 0.6694, 0.648], ["Mg", 0.1757, 0.179, 0.9404], ["O", 0.3257, 0.2505, 0.81], ["Mg", 0.011, 0.8266, 0.6701], ["O", 0.9954, 0.9937, 0.6475], ["Mg", 0.3476, 0.9981, 0.6709], ["O", 0.0167, 0.6699, 0.693], ["O", 0.494, 0.983, 0.6472], ["Ti", 0.5004, 0.8096, 0.677], ["O", 0.85, 0.3747, 0.9122], ["Ti", 0.1664, 0.6642, 0.6778], ["O", 0.3871, 0.1338, 0.7551], ["O", 0.9784, 0.5592, 0.7677], ["Mg", 0.6505, 0.2429, 0.725], ["Ti", 0.5161, 0.3423, 0.6745], ["O", 0.3197, 0.1565, 0.6464], ["O", 0.3463, 0.6646, 0.9626], ["Ti", 0.3531, 0.0213, 0.9357], ["Ti", 0.3684, 0.2022, 0.844], ["O", 0.4778, 0.4714, 0.6478], ["O", 0.5369, 0.7539, 0.7623], ["O", 0.3123, 0.3009, 0.6946], ["O", 0.1472, 0.4869, 0.9129], ["O", 0.1824, 0.0054, 0.915], ["O", 0.1531, 0.6893, 0.8682], ["O", 0.1557, 0.1549, 0.7464], ["O", 0.7306, 0.558, 0.8107], ["O", 0.8491, 0.1798, 0.6466], ["Ti", 0.5022, 0.3592, 0.9363], ["Ti", 0.2915, 0.1511, 0.7225], ["O", 0.4635, 0.1703, 0.6987], ["O", 0.9762, 0.6601, 0.9154], ["O", 0.6645, 0.94, 0.7003], ["O", 0.9949, 0.4897, 0.6475], ["Ti", 0.0353, 0.0403, 0.8824], ["Mg", 0.3269, 0.4905, 0.6733], ["O", 0.7266, 0.1012, 0.817], ["O", 0.344, 0.1803, 0.9639], ["O", 0.9737, 0.4785, 0.9643]]}, "definitions": "The barrier for holes is the channel's valence edge less the insulator's, and that for electrons is the insulator's conduction edge less the channel's. By our own rule, the glass's valence edge passes over one filled level for every 20 anions, which in oxides usually puts it 0.2 to 0.7 eV under the highest, and with nitrogen can put it further. Its conduction edge passes over up to as many empty levels that are spread over fewer than ten atoms.", "run_times": ["r²SCAN and HSE06 on the channel's crystal (8 atoms): 8 s on 16 vCPUs (Intel Xeon).", "melt, quench and vibrations of the glass with PET-MAD, 6 runs (108 atoms): 1,388 to 2,891 s each on 4 vCPUs (AMD EPYC, Intel Xeon).", "r²SCAN relaxation of the glass in the DFT code, 6 runs (108 atoms): 123 to 564 s each on 16 vCPUs (AMD EPYC).", "levels of the glass in the DFT code, once with HSE06 and twice with dielectric-dependent PBE0, 6 runs (108 atoms): 455 to 733 s each on 16 vCPUs (AMD EPYC, Intel Xeon).", "melt and quench of the insulator on the channel with PET-MAD, 10 runs (280 atoms): 852 to 2,344 s each on 16 vCPUs (AMD EPYC, Intel Xeon).", "r²SCAN relaxation of the stack in the DFT code, 10 runs (376 atoms): 196 to 450 s each on 16 vCPUs (AMD EPYC, Intel Xeon)."]}